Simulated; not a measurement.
{"formula": "La2YNi", "space_group": "Pnma", "property": "electric field gradients and quadrupole couplings", "method": {"name": "r²SCAN", "program": "our DFT code", "known_error": "These runs use our DFT code's usual PAW data, as the ground state did."}, "notes": ["The gradients are for atoms at rest. Vzz is the tensor's principal value of largest size. A coupling is the size of eQVzz/h, for the isotope's tabulated quadrupole moment Q (Stone, IAEA, INDC(NDS)-0833, 2021).", "The gradients are those of the magnetic state, whose order, uneven filling of the orbitals or slight distortion can give a site a gradient or an asymmetry that the structure's symmetry forbids. Where it makes a site's atoms differ, the largest is given. An NQR line leaves out the hyperfine field of that order, which would split it."], "caution": "Some of these results are doubtful; see the notes after them.", "values": {"sites": {"La": {"Vzz_1e21_V_per_m2": -6.51, "asymmetry": 0.57, "Vzz_axis": "at 53° to its shortest bond (to Ni)", "isotope": "139La", "quadrupole_coupling_size_MHz": 32.4, "highest_NQR_line_MHz": 6.71}, "Y": {"Vzz_1e21_V_per_m2": -5.44, "asymmetry": 0.07}, "Ni": {"Vzz_1e21_V_per_m2": 5.32, "asymmetry": 0.39, "isotope": "61Ni", "quadrupole_coupling_size_MHz": 20.8, "highest_NQR_line_MHz": 10.7}}}, "structure": {"cell": {"a": 7.059, "b": 10.334, "c": 6.456}, "sites": [["La", "8d", 0.1734, 0.0723, 0.1786], ["Y", "4c", 0.0412, 0.25, 0.6627], ["Ni", "4c", 0.3829, 0.25, 0.4377]], "relaxed_in": "r²SCAN", "starting_structure": "a calculated one from the Alexandria database"}, "ground_state": {"method": "r²SCAN", "program": "our DFT code", "energy_above_hull_meV_per_atom": null, "magnetic_order": "ferromagnetic", "kind_of_order_is_decided_in_this_method": false}, "notes_on_the_results": {"notes": ["The gradient at Ni is less sure than the known error says. In our repeats of gradients over 0.3 × 10²¹ V/m² that passed our other checks, our DFT code's and VASP's sizes differed by over a quarter at 17 of 48 sites of Ni, against 4% of the sites of most other elements.", "At Y and Ni, a coarser mesh of k-points may change the gradient by up to a quarter, or by 0.04 × 10²¹ V/m² where it is small.", "The remaining notes are on the crystal's structure and ground state.", "The magnetic order is undecided, since a rougher run with opposed spins, which are slight within the atomic spheres, ended near or below parallel spins and wasn't followed up. DFT often gives a metal weak moments that the real one lacks, so this one's may not be real.", "We don't give the energy above the hull, which is in doubt."]}, "run_times": {"this_property": ["Our DFT code, r²SCAN single point with electric field gradients (16 atoms, 400 k-points, spin-polarised): 3.6 min on 16 vCPUs (Intel Xeon).", "Our DFT code, r²SCAN single point with electric field gradients on a coarser k-mesh as a check (16 atoms, 192 k-points, spin-polarised): 3.0 min on 16 vCPUs (Intel Xeon).", "Together these used 1.8 vCPU-hours."]}}